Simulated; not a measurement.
{"formula": "Ga3O3(PO4)", "space_group": "R3m", "property": "refractive index and optical absorption", "method": {"name": "r²SCAN by independent particles, moved to HSE06's gap, without excitons, local fields, phonons or spin–orbit coupling", "program": "dft", "known_error": "In our tests on 54 crystals with direct gaps over 1.2 eV, it missed the refractive index measured below the gap by 3% on average, while Abbe numbers were about a quarter too high, and absorption near the edge was often only half the measured."}, "notes": ["The remaining notes are on the crystal's structure and ground state.", "The gap in r²SCAN is typically 20 to 30% too narrow, by our tests."], "structure": {"cell": {"a": 7.904, "c": 6.739}, "sites": [["Ga", "9b", 0.1299, 0.8701, 0], ["P", "3a", 0, 0, 0.5895], ["O", "3a", 0, 0, 0.8238], ["O", "9b", 0.207, 0.793, 0.772], ["O", "9b", 0.2265, 0.7735, 0.1966]], "relaxed_in": "r²SCAN", "starting_structure": "a measured one from the Crystallography Open Database"}, "values": {"refractive_index_at_long_wavelengths": 1.73, "electronic_permittivity": 3.01, "refractive_index_at_589_nm": 1.75, "refractive_index_at_589_nm_by_polarisation": {"across c": 1.75, "along c": 1.76}, "birefringence_at_long_wavelengths": 0.008, "birefringence_at_589_nm": 0.009, "abbe_number": 61, "onset_of_direct_absorption_at_1_per_μm_eV": 5.67, "onset_above_band_gap_eV": 0.24, "onset_of_direct_absorption_at_10_per_μm_eV": 6.74, "direct_absorption_at_589_nm_per_μm": 0, "efficiency_of_an_ideal_solar_cell_0.5_μm_thick_by_direct_absorption_percent": 0.0}, "ground_state": {"method": "r²SCAN", "program": "dft", "energy_above_hull_meV_per_atom": 0, "magnetic_order": "none"}, "notes_on_the_results": {"notes": ["Every transition is moved up by 1.21 eV, which makes the least direct gap 5.44 eV, as in HSE06. That is also its band gap.", "The transition across r²SCAN's least direct gap, at Γ, is forbidden or nearly so: its Kane energy 2|p|²/m is under 0.01 eV. The first transition at that point whose mean Kane energy is 1 eV or more lies 0.21 eV higher.", "Some polarisation reaches 1 per μm at 5.66 eV, and at 6.04 eV all of them do, a spread of 0.39 eV. By axis, it is first reached at 5.66 eV across c and 6.04 eV along c.", "Up to 12 eV, the mean ε₂, smoothed, has a peak of 1.6 at 8.0 eV.", "The onsets share the error of HSE06's gap. In our tests on crystals other than halides to which it gave 4 to 6 eV, HSE06 missed 14 measured band gaps by 0.4 eV on average, nearly always too narrow, and 28 edges of absorption by as much, either way."]}, "run_times": {"this_property": ["HSE06 single point with band energies (11 atoms, 54 k-points, bands at 3 k-points): 27 s on 16 vCPUs (AMD EPYC).", "r²SCAN single point with independent-particle optics, 2 runs (11 atoms, 180 k-points): 16 s (1 k-point for the optics, 18 empty bands) and 1.7 min (29 empty bands) on 4 vCPUs.", "Together these used 15 vCPU-minutes."]}}